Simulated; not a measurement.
{"formula": "Sr2LaAgSe4", "space_group": "P2/m", "property": "phonon spectrum", "method": {"name": "harmonic phonons by finite displacements in r²SCAN+rVV10", "program": "Our DFT code for the forces and phonopy 4.13 for the interpolation, with our own scripts for the force constants and sums", "known_error": "In our tests of r²SCAN, 11 of 136 crystals with a measured structure had an imaginary mode, and in 7 crystals whose lowest mode was at 20i to 73i cm⁻¹, VASP's lay within 9 cm⁻¹ of it."}, "notes": ["The force constants are from frozen waves at 8 distinct wavevectors, on a superlattice that is at least 8 Å across.", "The LO–TO splitting is from Born charges and ε∞ found by perturbation theory in our DFT code with r²SCAN.", "The optical frequencies at Γ are without the shift of the longitudinal modes.", "The zone's boundary is listed only where a wave doubles the cell.", "The dispersion's lines are in the reciprocal axes of the conventional cell, and run from Γ up to the wave that doubles the primitive cell. A point with * is interpolated, which is least sure for the lowest branches, and can make a real mode imaginary. At ζ = 0 the longitudinal modes have their shift for that direction. On a superlattice under 10 Å across, a low mode with * can be off by half or more, as one was in our test of HfVGe.", "A negative frequency is an imaginary one.", "Wavevectors q are in the reciprocal axes of the conventional cell.", "The remaining notes are on the crystal's structure and ground state.", "r²SCAN+rVV10 puts Cu's and Ag's filled d levels too high, so such a compound's gap is typically 0.6 to 1.1 eV too narrow, and can close."], "caution": "Some of these results are doubtful; see the notes after them.", "structure": {"cell": {"a": 7.376, "b": 4.361, "c": 7.502, "beta": 109.86}, "sites": [["Ag", "1a", 0, 0, 0], ["Sr", "1f", 0, 0.5, 0.5], ["Sr", "1g", 0.5, 0, 0.5], ["La", "1e", 0.5, 0.5, 0], ["Se", "2m", 0.2544, 0, 0.7573], ["Se", "2n", 0.2452, 0.5, 0.2365]], "relaxed_in": "r²SCAN+rVV10", "starting_structure": "a calculated one from the Alexandria database"}, "values": {"has_imaginary_modes": true, "most_imaginary_frequency_cm-1": -21, "most_imaginary_at": "q = (1/2, 1/2, 1/2)", "highest_frequency_cm-1": 211, "optical_frequencies_at_gamma_cm-1": [-14, 16, 24, 53, 67, 90, 91, 95, 98, 109, 128, 134, 137, 138, 138, 148, 152, 154, 159, 172, 179], "highest_longitudinal_frequency_at_gamma_cm-1": 211, "frequencies_at_zone_boundary_cm-1": {"q = (1/2, 1/2, 1/2)": [-21, 20, 33, 42, 58, 73, 74, 86, 90, 97, 98, 101, 121, 133, 134, 134, 139, 141, 147, 158, 160, 167, 175, 178], "q = (0, 1/2, 0)": [-20, 23, 37, 54, 73, 82, 85, 87, 89, 99, 100, 114, 117, 125, 133, 138, 143, 151, 152, 156, 159, 160, 166, 172], "q = (1/2, 1/2, 0)": [-20, 23, 34, 56, 70, 70, 89, 93, 96, 105, 109, 111, 114, 119, 130, 135, 141, 145, 152, 153, 159, 160, 166, 176], "q = (0, 1/2, 1/2)": [-20, 22, 36, 63, 64, 76, 84, 87, 98, 107, 110, 113, 115, 116, 134, 135, 137, 148, 149, 150, 155, 164, 170, 174], "q = (0, 0, 1/2)": [-12, 19, 26, 43, 44, 62, 70, 82, 88, 91, 93, 96, 106, 112, 128, 130, 141, 145, 150, 151, 156, 162, 193, 206], "q = (1/2, 0, 1/2)": [-11, 19, 22, 26, 41, 58, 58, 66, 86, 87, 99, 106, 122, 129, 134, 138, 143, 149, 151, 151, 160, 164, 166, 183], "q = (1/2, 0, 0)": [-11, 24, 29, 36, 39, 69, 76, 79, 82, 90, 98, 102, 103, 110, 127, 135, 137, 140, 152, 152, 155, 162, 190, 203]}, "dispersion_cm-1": {"(ζ, 0, 0)": {"ζ = 0": [-14, 0, 0, 0, 24, 27, 57, 67, 90, 92, 95, 98, 114, 128, 134, 137, 138, 140, 151, 152, 158, 172, 178, 205], "ζ = 1/8*": [-13, 11, 13, 20, 26, 31, 60, 66, 91, 91, 97, 97, 114, 128, 133, 136, 137, 140, 151, 152, 157, 169, 182, 205], "ζ = 1/4*": [-12, 19, 25, 26, 31, 47, 65, 67, 90, 90, 95, 101, 112, 127, 128, 132, 138, 140, 151, 152, 156, 166, 186, 204], "ζ = 3/8*": [-11, 23, 28, 34, 37, 66, 66, 76, 84, 91, 97, 103, 106, 117, 127, 133, 139, 139, 152, 152, 155, 163, 189, 204], "ζ = 1/2": [-11, 24, 29, 36, 39, 69, 76, 79, 82, 90, 98, 102, 103, 110, 127, 135, 137, 140, 152, 152, 155, 162, 190, 203]}, "(0, ζ, 0)": {"ζ = 0": [0, 0, 0, 10, 16, 24, 53, 71, 90, 91, 95, 100, 109, 134, 137, 138, 138, 138, 148, 154, 159, 172, 179, 205], "ζ = 1/8*": [11, 18, 18, 25, 28, 43, 55, 80, 89, 93, 98, 99, 111, 130, 134, 137, 142, 143, 147, 152, 157, 169, 176, 203], "ζ = 1/4*": [-8, 21, 29, 40, 46, 65, 76, 85, 94, 96, 101, 111, 116, 119, 127, 140, 144, 146, 146, 148, 156, 164, 169, 198], "ζ = 3/8*": [-18, 22, 35, 51, 61, 76, 86, 91, 92, 93, 106, 117, 118, 118, 136, 138, 139, 147, 150, 151, 158, 161, 163, 186], "ζ = 1/2": [-20, 23, 37, 54, 73, 82, 85, 87, 89, 99, 100, 114, 117, 125, 133, 138, 143, 151, 152, 156, 159, 160, 166, 172]}, "(0, 0, ζ)": {"ζ = 0": [-14, 0, 0, 0, 17, 27, 54, 67, 90, 94, 95, 98, 113, 128, 134, 137, 138, 142, 152, 154, 159, 172, 178, 207], "ζ = 1/8*": [-13, 12, 15, 21, 21, 30, 56, 66, 91, 91, 96, 99, 112, 128, 134, 136, 137, 141, 152, 153, 159, 168, 183, 207], "ζ = 1/4*": [-12, 16, 25, 29, 32, 49, 61, 63, 90, 91, 93, 103, 109, 127, 128, 132, 139, 141, 151, 152, 158, 164, 188, 206], "ζ = 3/8*": [-12, 18, 26, 40, 40, 62, 66, 72, 85, 90, 95, 104, 105, 118, 128, 130, 140, 143, 151, 151, 157, 162, 192, 206], "ζ = 1/2": [-12, 19, 26, 43, 44, 62, 70, 82, 88, 91, 93, 96, 106, 112, 128, 130, 141, 145, 150, 151, 156, 162, 193, 206]}}, "density_of_states": {"bin_width_cm-1": 20, "percent_of_modes": [3, 9, 6, 9, 13, 12, 15, 17, 9, 4, 1], "percent_imaginary": 2.7}, "mean_frequency_cm-1": null, "zero_point_energy_meV_per_atom": null, "vibrational_entropy_J_per_K_mol_atoms": null, "isochoric_heat_capacity_J_per_K_mol_atoms": null}, "ground_state": {"method": "r²SCAN+rVV10", "program": "our DFT code", "energy_above_hull_meV_per_atom": 89, "magnetic_order": "none"}, "notes_on_the_results": {"notes": ["There are imaginary modes at 8 of the 8 wavevectors that were calculated. The lowest calculated mode is 21i cm⁻¹ at q = (1/2, 1/2, 1/2). It has 99% of its kinetic energy on Ag. Ag moves furthest. So the crystal would probably distort at 0 K, unless zero-point motion prevents it. Heat can make such a structure stable, which harmonic phonons can't show.", "The sums over the modes don't count as values, since they need every mode to be real. With every imaginary mode, which is 2.7% of all, taken as a real one of the same size, the sums over the zone give a mean frequency of 106 cm⁻¹, a zero-point energy of 19.7 meV per atom, and at 298 K an entropy of 46.5 and a heat capacity of 24.3 J/(K·mol of atoms)."]}, "run_times": {"this_property": ["Our DFT code, r²SCAN+rVV10 single point (8 atoms, 128 k-points): 27 s on 4 vCPUs (Intel Xeon).", "Our DFT code, r²SCAN+rVV10 single point, 77 runs: from 6 s (8 atoms, 128 k-points) to 52 s (16 atoms, 64 k-points) on 16 vCPUs, summing to 27 min.", "Our DFT code, r²SCAN DFPT permittivity and Born charges with their ground state (8 atoms, 72 k-points, further k-points of its own for the field's response): 22 s on 16 vCPUs (AMD EPYC).", "phonopy, phonon spectrum and thermal properties from given force constants (8 atoms): 2 s on 4 vCPUs (AMD EPYC).", "phonopy, phonon density of states from given force constants (8 atoms): 2 s on 4 vCPUs (AMD EPYC).", "phonopy, phonon dispersion from given force constants (8 atoms): 1 s on 4 vCPUs (AMD EPYC).", "Together these used 7.4 vCPU-hours."]}}